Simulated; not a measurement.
{"formula": "Bi4Se5S", "space_group": "C2/m", "property": "relaxed structure and formation energy", "method": {"name": "r²SCAN+rVV10", "program": "dft"}, "notes": ["A learned potential took the relaxation's first steps, and DFT finished it. No distortion of lower symmetry was looked for, except any that an order of spins or orbitals brings, so the crystal may be unstable against one.", "The hull is built from a list of measured and predicted phases of these elements, in the same method. Most of those were relaxed by a learned potential and then loosely by DFT, which in a few left the potential's cell as it was.", "Without spin–orbit coupling, which lowers free atoms of Tl, Pb, Bi and Po, the cohesive energy is too high.", "A label such as Bi1 counts that element's sites, in the structure's order.", "The formation energy is relative to rhombohedral Bi, trigonal Se and orthorhombic S₈.", "Our list of phases has no other structure of this formula, so none was compared.", "Without spin–orbit coupling, the gap in r²SCAN+rVV10 of a compound of Pb, Bi or Po can be far wider than the real one, as it is in PbTe and Bi₂Te₃.", "With spin–orbit coupling a gap in r²SCAN+rVV10 is usually too narrow, so it needn't be nearer the real one than the gap without."], "caution": "Some of these results are doubtful; see the notes after them.", "structure": {"cell": {"a": 18.18, "b": 4.14, "c": 8.152, "beta": 104.35}, "sites": [["Bi", "4i", 0.1759, 0, 0.591], ["Bi", "4i", 0.485, 0, 0.2377], ["Se", "2a", 0, 0, 0], ["Se", "4i", 0.3333, 0, 0.6702], ["Se", "4i", 0.3331, 0, 0.156], ["S", "2c", 0, 0, 0.5]], "relaxed_in": "r²SCAN+rVV10", "before_relaxation": {"source": "a calculated one from the Alexandria database", "space_group": "C2/m", "cell": {"a": 18.42, "b": 4.187, "c": 8.347, "beta": 102.38}, "sites": [["Bi", "4i", 0.1737, 0, 0.5845], ["Bi", "4i", 0.489, 0, 0.2408], ["Se", "2a", 0, 0, 0], ["Se", "4i", 0.3303, 0, 0.6685], ["Se", "4i", 0.3393, 0, 0.1701], ["S", "2c", 0, 0, 0.5]]}}, "values": {"formation_energy_eV_per_atom": -0.355, "energy_above_hull_meV_per_atom": 87, "cohesive_energy_eV_per_atom": 3.03, "band_gap_eV": 0.3, "gap_is_direct": false, "least_direct_gap_eV": 0.5, "density_g_per_cm3": 7.06, "volume_Å3_per_atom": 29.72, "magnetic_order": "none", "formation_energy_with_spin_orbit_eV_per_atom": -0.255, "band_gap_with_spin_orbit_eV": 0.0, "states_at_fermi_level_with_spin_orbit_per_eV_per_atom": null, "dimensions_of_bonding": 3, "is_polar": false, "nearest_neighbours_Å": {"Bi–Se": 2.67, "Bi–S": 2.94}, "neighbours": {"Bi1": "5 Se (1 at 2.77, 2 at 2.94 and 2 at 2.96 Å) and 1 S at 3.10 Å", "Bi2": "4 Se (1 at 2.67, 2 at 2.89 and 1 at 3.20 Å) and 2 S at 2.94 Å [BiSe₄S₂ octahedron, uneven bonds, angles 84 to 96°]", "Se1": "4 Bi at 2.89 Å", "Se2": "4 Bi (1 at 2.77, 2 at 2.94 and 1 at 3.20 Å)", "Se3": "3 Bi (1 at 2.67 and 2 at 2.96 Å)", "S": "6 Bi (4 at 2.94 and 2 at 3.10 Å)"}, "shortest_distances_of_other_pairs_Å": {"Bi–Bi": 3.97}, "lowest_mixture_of_other_formulas": [{"formula": "Bi2Se3", "space_group": "R-3m", "share_of_atoms": 0.5, "formation_energy_eV_per_atom": -0.439, "structure_is_from": "the Materials Project"}, {"formula": "Bi2Se2S", "space_group": "R-3m", "share_of_atoms": 0.5, "formation_energy_eV_per_atom": -0.445, "structure_is_by_analogy": true}], "energy_above_that_mixture_meV_per_atom": 87}, "notes_on_the_results": {"notes": ["The values with spin–orbit coupling rest on a further run, with no atom moved. All the others leave it out. In our tests on four compounds of Pb, formation energies lay 0.12 eV per atom below measured enthalpies on average without the coupling, and 0.03 below with it. Its states at the Fermi level have no value with spin–orbit coupling, since the mesh of k-points doesn't resolve so few.", "With a gap as narrow as this crystal's, r²SCAN+rVV10 can put the wrong valley lowest, as it does in Ge.", "Through its 5 Se and 1 S, Bi1 shares edges with 8 Bi, and corners with 2 Bi (Bi–Se/S–Bi 180°). Through its 4 Se and 2 S, Bi2 shares edges with 8 Bi, and corners with 5 Bi (Bi–Se/S–Bi 180°).", "No moments survive from a start with parallel spins.", "The band gap is indirect, from a point near k = (0.3, 0.18, 0.44) to the zone-boundary point k = (1, 0, 0). The least direct gap lies at the zone-boundary point k = (1, 0, 0). Here k is in the reciprocal axes of the conventional cell.", "With spin–orbit coupling it has no gap, as the valence and conduction bands overlap by at least 0.07 eV."], "on_the_method": {"known_error": "On compounds with a large volume per atom in our tests, it missed measured formation enthalpies by 0.06 eV per atom and volumes by 1.7% on average. Its competing phases and elements may have used any of our builds. Put on one zero, their energies agreed within 0.13 meV per atom in nine of ten, but about one magnetic run in fifty ended in another state."}}, "run_times": {"relaxation_and_ground_state": ["The learned potential PET-MAD, first guess at the structure, which DFT may not use (10 atoms): 11 s on 4 vCPUs (AMD EPYC).", "r²SCAN+rVV10 single point, 4 runs (10 atoms, 36 k-points): from 6 s (light settings) to 14 s (spin-polarised) on 4 vCPUs (AMD EPYC), summing to 40 s.", "r²SCAN+rVV10 single point (10 atoms, 135 k-points): 9 s on 16 vCPUs (AMD EPYC).", "r²SCAN+rVV10 relaxation (10 atoms, 80 k-points, 8 steps): 16 s on 16 vCPUs (AMD EPYC).", "r²SCAN+rVV10 single point with band energies, 4 runs (10 atoms, 96 k-points): from 7 s (bands at 48 k-points) to 16 s (bands at 158 k-points) on 16 vCPUs (AMD EPYC), summing to 37 s.", "r²SCAN+rVV10+SOC single point with band energies (10 atoms, 36 k-points, bands at 11 k-points): 10 s on 16 vCPUs (AMD EPYC).", "r²SCAN+rVV10+SOC single point with density of states (10 atoms, 80 k-points, 640-point k-mesh for the density of states): 5 s on one H100 GPU.", "Together these used 23 vCPU-minutes and 5 s of an H100."]}}